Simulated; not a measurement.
{"formula": "Co3Ga", "space_group": "Immm", "property": "optical response and colour of a metal", "method": {"name": "r²SCAN", "program": "dft", "known_error": "In our tests on 21 metals, its reflectance near 633 nm missed the measured one by 4 percentage points in the median, but by 19 to 28 in copper, TiN and AuAl₂, and in an earlier test by 38 in VN."}, "notes": ["The spectrum is that of independent particles, without local fields or spin–orbit coupling. The free electrons' damping isn't calculated, but taken as 0.1 eV. The transitions between bands are smeared by 0.1 eV, and their lifetimes, which would smooth peaks and dips, are left out.", "A reflectance is a flat surface's at normal incidence, and the colour is that of its mirror reflection in daylight. They and ε are means over polarisations. The film is free-standing and has that mean ε, and the sunlight is AM1.5G. The sphere is far smaller than the wavelength, and a value for a range is a mean over photon energy.", "These are the figures of the magnetic order that is given, and can change much with that order. The plasma energy and colour can be far off if the moments are false.", "The lowest plasmon is taken as the first energy at which ε₁ rises through zero with an ε₂ under 2, or under 5 if that zero is sharp. The strongest peak of energy loss can lie far higher. Over 8 eV ε₁ often grazes zero, so the plasmon can be many eV wide, and another zero could have counted. Its energy hasn't been tested against measurement.", "The remaining notes are on the crystal's structure and ground state.", "r²SCAN puts the magnetic metals Cr, Fe and Co too low in energy beside many of their compounds, so one that has been made can seem unstable, most of all where that element is among its competing phases.", "r²SCAN can give a metal moments that are too large, or that the real one lacks, and can choose the wrong order."], "structure": {"cell": {"a": 2.897, "b": 3.969, "c": 8.017}, "sites": [["Co", "2a", 0, 0, 0], ["Co", "4j", 0.5, 0, 0.2442], ["Ga", "2c", 0.5, 0.5, 0]], "relaxed_in": "r²SCAN", "starting_structure": "a calculated one from the Alexandria database"}, "values": {"unscreened_plasma_energy_of_free_electrons_eV": 6.63, "least_unscreened_plasma_energy_over_polarisations_eV": 6.32, "polarisation_of_plasmon_and_onset": "none, as they are those of the mean ε", "lowest_plasmon_eV": 16.56, "interband_onset_eV": null, "reflectance_percent": {"450 nm": 47, "550 nm": 53, "633 nm": 59, "650 nm": 60}, "permittivity_at_633_nm": {"ε1": -6.6, "ε2": 15}, "interband_ε2": {"0.5 eV": 40, "0.75 eV": 27, "1 eV": 23, "1.25 eV": 23, "1.5 eV": 18, "2 eV": 14, "3 eV": 12, "5 eV": 6.0}, "plasmonic_quality_−ε1/ε2_at_633_nm": 0.45, "colour_CIELAB": {"L*": 78, "a*": 3, "b*": 7, "C*": 7}, "sunlight_absorbed_by_an_opaque_piece_percent": 34, "daylight_through_a_10_nm_film_percent": 32, "width_of_hyperbolic_range_eV": 0.0, "absorption_of_a_small_sphere_in_water_um2_per_um3": {"400 to 700 nm": 20, "700 to 1350 nm": 5.0}, "mean_interband_ε2_from_800_to_2500_nm": 25}, "ground_state": {"method": "r²SCAN", "program": "dft", "energy_above_hull_meV_per_atom": 9, "magnetic_order": "ferromagnetic"}, "notes_on_the_results": {"notes": ["The free electrons' plasma energy is 6.63 eV (6.7 along a, 6.9 along b and 6.3 along c). The mean ε₁ first rises through zero at 4.95 eV, but with an ε₂ of 6.1 that is too damped to count as a plasmon. The lowest zero that is sharp, or has little loss, is the plasmon at 16.56 eV.", "Up to 8 eV, the mean ε₂ of the transitions between bands has a local peak of 9.4 at 6.1 eV. It is already over 1 at 0.3 eV, the lowest energy that is looked at, so no onset is given. A clear window, in which it stays under 1 just above the plasmon, is looked for only where the plasmon lies under 5 eV.", "At 633 nm, depending on the polarisation, it reflects 60% along a, 55% along b and 63% along c, a contrast of 7 points by the unrounded values.", "Between 0.5 and 5 eV, a small sphere of it in water absorbs with its most prominent peak at 4.96 eV, where its cross-section for each volume is 64 μm² per μm³ and ε is −0.59 + 6.3i for the polarisation that absorbs most. The sphere's plasmon needs ε₁ near −3.5 and a small ε₂.", "From 2.49 eV to 3.35 eV, ε₁ is negative for one polarisation and positive for another, and that is the widest of several such stretches. But to count as hyperbolic it has to be larger in size than ε₂ in both, and no such range is 0.05 eV wide. Within that stretch it comes nearest at 3.12 eV, where ε is −2.2 + 11i along a, −1.5 + 13i along b and 2.0 + 12i along c.", "The remaining notes are on the crystal's structure and ground state.", "The crystal's relaxation began in space group Imm2 with 4 atoms in the primitive cell, and ended within 0.03 Å of the higher symmetry of space group Immm."]}, "run_times": {"this_property": ["r²SCAN single point with independent-particle optics (4 atoms, 5,184 k-points, 2,592-point k-mesh for the optics, 67 bands, k·p interpolation between the k-points, spin-polarised): 64 s on 16 vCPUs (AMD EPYC)."]}}